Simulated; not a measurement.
{"formula": "ZnZrF6", "space_group": "Fm-3m", "property": "Bader charges", "method": {"name": "r²SCAN, with Bader's analysis of the density", "program": "our DFT code", "known_error": "In our tests on over 100 crystals, our DFT code's and VASP's mean charges of an element differed by 0.01 e in the median, and by about 0.3 e at most, in perchlorates, where our DFT code's match a calculation with all the electrons."}, "notes": ["A Bader charge is not an oxidation state: in a salt it's usually smaller, and in an alloy it also counts how the atoms share the space.", "Our own script averages the atoms' charges, and gives any maximum of the density on a bond between two like atoms of a non-metal or metalloid to those atoms.", "The remaining notes are on the crystal's structure and ground state.", "The gap of a halide in r²SCAN is typically 25 to 35% too narrow, by our tests."], "structure": {"cell": {"a": 8.054}, "sites": [["Zn", "4a", 0, 0, 0], ["Zr", "4b", 0.5, 0.5, 0.5], ["F", "24e", 0.2502, 0, 0]], "relaxed_in": "r²SCAN", "starting_structure": "a calculated one from the Materials Project"}, "values": {"mean_charges_e": {"Zn": 1.58, "Zr": 2.91, "F": -0.75}, "mean_basin_volumes_Å3": {"Zn": 8.4, "Zr": 9.9, "F": 16.4}}, "ground_state": {"method": "r²SCAN", "program": "our DFT code", "energy_above_hull_meV_per_atom": 19, "magnetic_order": "none"}, "notes_on_the_results": {"notes": ["The basins leave out 11% of the cell, where the density is under 0.001 electrons per bohr³."]}, "run_times": {"this_property": ["Our DFT code, r²SCAN single point with Bader charges (8 atoms, 7×7×7 k-mesh): 5 s on 4 vCPUs (AMD EPYC)."]}}